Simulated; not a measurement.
{"formula": "NaAu(CN3S2)2·3H2O", "space_group": "P-1", "property": "Bader charges", "method": {"name": "r²SCAN+rVV10, with Bader's analysis of the density", "program": "our DFT code", "known_error": "In our tests on over 100 crystals, our DFT code's and VASP's mean charges of an element differed by 0.01 e in the median, and by about 0.3 e at most, in perchlorates, where our DFT code's match a calculation with all the electrons."}, "notes": ["Sites are numbered by element in the order of the structure's list, and are given only where an element's atoms differ by 0.05 e or more.", "A Bader charge is not an oxidation state: in a salt it's usually smaller, and in an alloy it also counts how the atoms share the space.", "Our own script averages the atoms' charges, and gives any maximum of the density on a bond between two like atoms of a non-metal or metalloid to those atoms.", "The values leave out spin–orbit coupling.", "The remaining notes are on the crystal's structure and ground state.", "In our tests on compounds of Rh, Ir, Pd, Pt or Au with oxygen or a halogen, the gap in r²SCAN+rVV10 was typically 30 to 50% narrower than HSE06's, which may itself be too wide."], "structure": {"cell": {"a": 3.647, "b": 12.289, "c": 13.911, "alpha": 101.39, "beta": 92.59, "gamma": 98.99}, "sites": [["Na", "2i", 0.2148, 0.2835, 0.3777], ["Au", "2i", 0.184, 0.3887, 0.9683], ["C", "2i", 0.0442, 0.7319, 0.2565], ["C", "2i", 0.2518, 0.2395, 0.1262], ["O", "2i", 0.2186, 0.5914, 0.6453], ["O", "2i", 0.338, 0.3796, 0.5461], ["O", "2i", 0.3411, 0.8377, 0.5923], ["N", "2i", 0.1168, 0.7541, 0.3546], ["N", "2i", 0.2641, 0.1956, 0.2065], ["N", "2i", 0.3124, 0.8568, 0.3885], ["N", "2i", 0.3548, 0.0927, 0.1863], ["N", "2i", 0.3989, 0.9169, 0.3253], ["N", "2i", 0.4113, 0.0535, 0.0972], ["H", "2i", 0.1802, 0.328, 0.5798], ["H", "2i", 0.2554, 0.5183, 0.6075], ["H", "2i", 0.2126, 0.5811, 0.7125], ["H", "2i", 0.353, 0.8598, 0.5289], ["H", "2i", 0.4093, 0.9087, 0.6396], ["H", "2i", 0.4118, 0.6221, 0.429], ["S", "2i", 0.1504, 0.3713, 0.1296], ["S", "2i", 0.2131, 0.3923, 0.804], ["S", "2i", 0.2303, 0.846, 0.2108], ["S", "2i", 0.3523, 0.1475, 0.026]], "relaxed_in": "r²SCAN+rVV10", "starting_structure": "a measured one from the Crystallography Open Database"}, "values": {"mean_charges_e": {"Na": 0.89, "Au": 0.12, "C": 0.09, "O": -1.25, "N": -0.45, "H": 0.61, "S": 0.39}, "charges_of_unlike_sites_e": {"N1": -0.74, "N2": -0.72, "N3": -0.08, "N4": -0.07, "N5": -0.53, "N6": -0.53, "S1": 0.05, "S2": 0.12, "S3": 0.71, "S4": 0.69}, "mean_basin_volumes_Å3": {"Na": 8.6, "Au": 25.7, "C": 8.4, "O": 20.3, "N": 13.7, "H": 2.3, "S": 22.2}}, "ground_state": {"method": "r²SCAN+rVV10", "program": "our DFT code", "energy_above_hull_meV_per_atom": 243, "magnetic_order": "none"}, "run_times": {"this_property": ["Our DFT code, r²SCAN+rVV10 single point with Bader charges (46 atoms, 80 k-points): 39 s on 16 vCPUs (AMD EPYC)."]}}